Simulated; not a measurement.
{"material": "amorphous SiO₂/largely crystalline HfO₂ with an oxide layer of 50% Ba and 50% In, at 3.6×10¹⁴ cations/cm²", "family": "thinner and thicker dipole layers between amorphous silica and largely crystalline hafnia", "design": {"dopant": "Ba", "codopant": "In", "share": 50, "cations": 4}, "added_cations_1e14_per_cm2": {"Ba": 1.81, "In": 1.81}, "method": "Learned potentials made this structure. NEP89 quenched the two films, and PET-MAD relaxed them, and then, with every mass set to 25 u, melted the middle of the stack at 5000 K, held it at 3200 K for 4.5 ps, cooled it to 1400 K in 9 ps and then to 100 K, and relaxed it. r²SCAN at 500 eV (PAW, Γ point, dipole correction) then relaxed it for up to 12 steps, towards 0.12 eV/Å. Atoms tagged 0 stayed where the potentials put them, and those tagged 2 moved as one body. The undoped stacks' and crystalline oxides' values were calculated beforehand in the DFT code, with the same PAW files. A threshold shift is the vacuum step of a blank, which is the same stack with a layer of HfO₂, less this stack's. The blank's layer has as many cations as this one. What HSE06 adds to the blank is taken from a blank with eight. No cell was tested for whether bonds still join the silica to the hafnia.", "check_against_measurements": "At this dose the method failed its check. With La, Al and Y, mean shifts from the blank were 0.165 V off, where predicting no shift gives 0.166, though the three came out in the measured order. From the stack with no layer, which wasn't the check's zero, they were 0.05 V off. The measured values were interpolated or scaled from other doses, and the other elements and quantities are unchecked at this one. No measured shift was compared for Ba. No measured shift was compared for In.", "limits": "There is no silicon channel, gate metal or fixed charge, and the layer was put at the interface by hand. The potentials have no explicit long-range electrostatics. PET-MAD's energies favour large dipoles more than r²SCAN's do, so it probably exaggerates differences between layers. The slab's free faces can set its gap. The melt's height is fixed by an assumed volume for each oxide, which the added thickness mostly repeats.", "note": "This is one small glass. Its step scatters from glass to glass by 0.6 to 1.2 V, depending on the layer, so only the mean of many is a prediction. A state's shares are as the DFT code divides it among the atoms, and another division would give other shares.", "zero_of_the_shifts": "The blank only adds HfO₂ to HfO₂, which should shift nothing, yet its vacuum step lies 0.21 ± 0.05 V from that of the stack with no layer, for an unknown cause. So the zero of these shifts is unsure by about that much, and those from the blank were mostly more negative than the measured ones.", "threshold_shift_of_all_cells_V": {"mean": -0.468, "standard_error": 0.082, "cells": 128, "mean_from_the_stack_with_no_layer": -0.255}, "r2SCAN": {"vacuum_step_hafnia_less_silica_eV": -0.912, "slab_gap_eV": 3.951, "highest_filled_state_shares": {"O": 0.95, "Si": 0.0, "Hf": 0.04, "In": 0.01, "Ba": 0.0}, "lowest_empty_state_shares": {"O": 0.56, "Si": 0.08, "Hf": 0.06, "In": 0.28, "Ba": 0.01}, "threshold_shift_V": -0.875, "largest_force_left_eV_per_angstrom": 0.223, "dopants": {"Ba": {"effective_coordination_number": 5.87, "oxygen_bond_angstrom": 2.798, "share_of_its_oxygens_on_Si": 0.75, "share_of_its_oxygens_on_Hf": 0.67}, "In": {"effective_coordination_number": 5.1, "oxygen_bond_angstrom": 2.182, "share_of_its_oxygens_on_Si": 0.73, "share_of_its_oxygens_on_Hf": 0.55}}, "Si_O_Si_bridges": 41, "oxygens_on_one_Si": 14, "O_O_bonds": 0}, "structure_from_the_learned_potentials": {"cell_angstrom": [10.5, 10.5, 28.0], "elements": "O O O O O Si Si O Si Si Si Si O O O O O O Si O O O Si O Si Si O Si Si O O O O O O Si O O O O Si O O O O Si Si Si O O O Si Si Si O O O O O O O Si O O O Si O O Si Si O O Hf O O O Hf Hf O O O O Hf O O Hf O O Hf O Hf O O O Hf O O O O O Hf Hf O O O O O O O Hf O O O O O O O Hf Hf Hf Hf O O O O O Hf O O Hf Hf O O Hf Hf O O Hf Hf O Hf Hf O O In O O Ba In O O Ba O", "tags": "000111011101001011000011101100111010001100010100101011000010011110001111122112112121112111222211122221122222211211121122211122222212112112111221111111111", "positions_angstrom": [[0.65, 7.372, 8.698], [7.923, 1.244, 8.926], [8.606, 9.774, 5.913], [8.128, 4.702, 14.784], [3.715, 0.104, 14.703], [7.552, 6.81, 10.134], [7.054, 9.508, 6.356], [5.586, 4.802, 11.879], [8.109, 2.826, 9.253], [7.007, 4.23, 11.428], [3.577, 5.791, 7.288], [2.254, 9.848, 15.061], [9.646, 9.429, 8.221], [1.666, 3.479, 5.361], [8.856, 7.842, 10.235], [0.365, 2.667, 7.46], [2.018, 6.497, 16.906], [1.238, 4.342, 10.412], [6.63, 6.561, 7.091], [2.725, 1.775, 6.983], [2.504, 6.864, 6.689], [7.392, 6.573, 8.536], [3.318, 2.132, 11.696], [2.661, 0.754, 11.126], [7.912, 3.188, 14.198], [6.426, 0.661, 8.664], [5.812, 0.458, 10.146], [0.145, 3.32, 11.062], [10.016, 9.482, 6.653], [9.395, 3.806, 5.589], [9.385, 3.295, 10.09], [7.976, 5.482, 10.987], [6.414, 10.218, 12.954], [0.58, 0.2, 6.47], [7.53, 3.32, 12.635], [1.262, 1.297, 7.473], [8.175, 3.65, 7.902], [7.003, 2.709, 5.662], [6.819, 3.285, 10.126], [3.451, 5.919, 11.131], [0.353, 3.848, 6.313], [1.536, 0.612, 8.901], [5.041, 6.431, 7.38], [4.793, 1.616, 12.278], [3.737, 4.37, 6.543], [4.96, 6.296, 11.723], [5.783, 1.675, 5.972], [3.136, 2.977, 5.978], [0.005, 3.732, 12.598], [4.432, 2.27, 5.244], [2.523, 2.605, 13.017], [7.929, 3.869, 6.315], [2.804, 4.748, 10.188], [1.228, 0.432, 10.459], [6.676, 9.743, 7.929], [6.801, 7.912, 6.186], [5.627, 1.62, 7.606], [6.175, 0.134, 5.53], [9.072, 2.046, 14.244], [0.434, 5.36, 6.93], [0.163, 8.031, 6.236], [10.159, 8.488, 9.446], [0.46, 9.472, 10.539], [8.341, 9.137, 16.852], [4.767, 6.883, 13.182], [0.928, 6.899, 7.142], [2.892, 5.455, 8.72], [7.207, 5.324, 6.204], [5.434, 0.095, 11.696], [8.318, 6.306, 15.206], [3.506, 3.29, 10.547], [9.662, 6.889, 14.572], [0.605, 2.2, 13.842], [1.603, 0.192, 20.743], [10.347, 8.298, 22.753], [6.888, 6.649, 19.052], [10.382, 2.406, 17.191], [3.35, 1.609, 21.226], [2.068, 9.419, 16.641], [10.428, 9.315, 18.698], [6.851, 0.239, 22.697], [0.377, 1.647, 11.183], [10.348, 6.857, 21.229], [1.008, 0.204, 14.417], [5.108, 1.562, 17.171], [8.503, 5.349, 18.605], [5.098, 7.972, 20.939], [6.796, 9.329, 18.828], [1.553, 10.403, 18.607], [5.098, 9.157, 16.905], [5.099, 9.445, 22.328], [8.61, 5.444, 20.743], [3.349, 0.24, 22.699], [8.596, 7.97, 20.941], [5.1, 10.499, 18.584], [3.366, 1.352, 19.103], [0.643, 3.223, 15.435], [6.845, 8.298, 22.756], [5.099, 2.723, 20.936], [6.851, 5.488, 22.698], [5.099, 4.195, 22.326], [3.141, 2.627, 17.451], [7.099, 7.413, 15.084], [10.352, 5.489, 22.703], [3.349, 5.49, 22.701], [3.35, 8.3, 22.753], [8.61, 0.192, 20.743], [1.602, 5.442, 20.744], [10.351, 0.238, 22.701], [1.685, 5.495, 18.583], [1.226, 3.69, 17.986], [8.6, 2.721, 20.941], [3.356, 6.732, 19.116], [10.312, 6.179, 19.025], [3.349, 9.32, 18.834], [1.599, 7.97, 20.942], [5.024, 6.63, 17.065], [3.414, 7.944, 17.337], [3.348, 6.86, 21.228], [6.847, 6.859, 21.229], [1.6, 9.445, 22.328], [6.666, 2.561, 15.124], [8.285, 6.293, 16.881], [8.645, 1.207, 17.003], [5.104, 0.196, 20.742], [10.351, 3.048, 22.75], [8.6, 9.444, 22.328], [6.848, 3.049, 22.752], [1.602, 2.72, 20.939], [1.602, 4.194, 22.328], [8.678, 10.267, 18.534], [3.352, 3.048, 22.752], [10.362, 1.37, 19.045], [5.099, 5.454, 18.655], [6.848, 1.611, 21.227], [2.632, 8.369, 14.449], [8.868, 3.658, 17.65], [8.603, 4.194, 22.327], [7.01, 2.432, 17.337], [6.895, 1.37, 19.046], [6.795, 7.948, 17.191], [10.351, 1.607, 21.226], [5.1, 5.445, 20.742], [6.539, 4.142, 18.276], [4.679, 1.949, 14.539], [3.629, 3.244, 15.658], [6.049, 7.134, 10.751], [8.707, 9.531, 14.36], [4.563, 8.833, 13.62], [1.623, 1.292, 17.09], [4.342, 9.434, 11.684], [1.509, 5.858, 14.403], [3.553, 4.234, 18.56]]}, "structure_after_r2SCAN": {"cell_angstrom": [10.5, 10.5, 28.0], "elements": "O O O O O Si Si O Si Si Si Si O O O O O O Si O O O Si O Si Si O Si Si O O O O O O Si O O O O Si O O O O Si Si Si O O O Si Si Si O O O O O O O Si O O O Si O O Si Si O O Hf O O O Hf Hf O O O O Hf O O Hf O O Hf O Hf O O O Hf O O O O O Hf Hf O O O O O O O Hf O O O O O O O Hf Hf Hf Hf O O O O O Hf O O Hf Hf O O Hf Hf O O Hf Hf O Hf Hf O O In O O Ba In O O Ba O", "tags": "000111011101001011000011101100111010001100010100101011000010011110001111122112112121112111222211122221122222211211121122211122222212112112111221111111111", "positions_angstrom": [[0.65, 7.372, 8.698], [7.923, 1.244, 8.926], [8.606, 9.774, 5.913], [8.432, 4.896, 14.295], [3.813, 0.26, 14.539], [7.591, 6.781, 10.131], [7.054, 9.508, 6.356], [5.742, 4.747, 11.986], [8.127, 2.813, 9.235], [7.115, 4.196, 11.39], [3.577, 5.791, 7.288], [2.453, 9.918, 14.82], [9.646, 9.429, 8.221], [1.666, 3.479, 5.361], [8.866, 7.849, 10.231], [0.365, 2.667, 7.46], [2.257, 6.466, 16.47], [1.334, 4.236, 10.306], [6.63, 6.561, 7.091], [2.725, 1.775, 6.983], [2.504, 6.864, 6.689], [7.392, 6.573, 8.536], [3.445, 2.124, 11.492], [2.783, 0.674, 11.07], [8.249, 3.308, 13.984], [6.426, 0.661, 8.664], [5.862, 0.415, 10.159], [0.213, 3.281, 10.982], [10.016, 9.482, 6.653], [9.395, 3.806, 5.589], [9.45, 3.214, 10.025], [8.076, 5.448, 10.933], [6.586, 10.671, 13.107], [0.58, 0.2, 6.47], [7.765, 3.18, 12.446], [1.262, 1.297, 7.473], [8.175, 3.65, 7.902], [7.003, 2.709, 5.662], [6.832, 3.311, 10.068], [3.556, 5.746, 11.147], [0.353, 3.848, 6.313], [1.536, 0.612, 8.901], [5.041, 6.431, 7.38], [4.888, 1.693, 12.132], [3.737, 4.37, 6.543], [5.041, 6.207, 11.779], [5.783, 1.675, 5.972], [3.136, 2.977, 5.978], [0.08, 3.768, 12.488], [4.432, 2.27, 5.244], [2.608, 2.801, 12.666], [7.929, 3.869, 6.315], [2.896, 4.653, 10.122], [1.308, 0.387, 10.46], [6.676, 9.743, 7.929], [6.801, 7.912, 6.186], [5.627, 1.62, 7.606], [6.175, 0.134, 5.53], [9.407, 2.178, 14.211], [0.434, 5.36, 6.93], [0.163, 8.031, 6.236], [10.168, 8.486, 9.442], [0.509, 9.442, 10.535], [8.641, 9.154, 16.512], [4.749, 6.835, 13.193], [0.928, 6.899, 7.142], [2.892, 5.455, 8.72], [7.207, 5.324, 6.204], [5.592, 0.188, 11.772], [8.579, 6.476, 14.741], [3.643, 3.192, 10.259], [9.922, 7.108, 14.171], [0.91, 2.254, 13.644], [1.858, 0.259, 20.323], [10.603, 8.364, 22.333], [7.15, 6.761, 18.621], [10.627, 2.492, 16.822], [3.606, 1.675, 20.806], [2.046, 9.432, 16.346], [10.649, 9.386, 18.414], [7.107, 0.306, 22.278], [0.47, 1.609, 11.185], [10.604, 6.924, 20.809], [1.207, 0.17, 14.044], [5.43, 1.585, 16.74], [8.754, 5.472, 18.168], [5.354, 8.038, 20.519], [6.946, 9.39, 18.346], [1.779, 10.459, 18.2], [5.388, 9.175, 16.157], [5.355, 9.512, 21.908], [8.866, 5.51, 20.324], [3.605, 0.306, 22.279], [8.852, 8.036, 20.522], [5.319, 10.589, 18.161], [3.622, 1.424, 18.655], [1.069, 3.375, 15.164], [7.101, 8.364, 22.336], [5.355, 2.79, 20.516], [7.106, 5.555, 22.278], [5.355, 4.261, 21.906], [3.349, 2.694, 16.976], [7.317, 7.573, 14.595], [10.608, 5.555, 22.283], [3.605, 5.556, 22.281], [3.606, 8.366, 22.334], [8.866, 0.258, 20.324], [1.857, 5.508, 20.324], [10.607, 0.304, 22.281], [1.947, 5.532, 18.182], [1.485, 3.693, 17.699], [8.855, 2.787, 20.521], [3.592, 6.792, 18.685], [10.573, 6.25, 18.593], [3.657, 9.38, 18.254], [1.854, 8.037, 20.522], [5.271, 6.703, 16.642], [3.585, 7.969, 16.755], [3.604, 6.926, 20.808], [7.103, 6.926, 20.809], [1.855, 9.511, 21.908], [7.022, 2.799, 14.967], [8.473, 6.393, 16.412], [8.894, 1.262, 16.707], [5.36, 0.263, 20.323], [10.607, 3.114, 22.33], [8.856, 9.51, 21.908], [7.103, 3.116, 22.332], [1.858, 2.787, 20.519], [1.858, 4.26, 21.908], [8.917, 10.315, 18.174], [3.607, 3.115, 22.333], [10.632, 1.442, 18.644], [5.337, 5.542, 18.242], [7.104, 1.677, 20.808], [3.05, 8.389, 14.503], [9.13, 3.786, 17.192], [8.858, 4.26, 21.908], [7.314, 2.548, 17.053], [7.123, 1.416, 18.692], [7.04, 8.014, 16.776], [10.606, 1.674, 20.806], [5.356, 5.511, 20.322], [6.841, 4.245, 18.002], [5.189, 1.813, 14.38], [3.977, 3.225, 15.224], [6.106, 7.056, 10.792], [9.073, 9.714, 14.098], [5.121, 8.761, 13.89], [1.838, 1.327, 16.653], [4.722, 9.378, 11.951], [1.845, 5.892, 13.954], [3.84, 4.302, 18.048]]}, "run_times": ["melt and quench of 2 cells with the learned potential PET-MAD, 64 runs (153 atoms): 2,117 to 4,718 s each on 4 vCPUs (AMD EPYC, Intel Xeon).", "r²SCAN relaxation, 128 runs (153 atoms): 93 to 873 s each on 16 vCPUs (AMD EPYC, Intel Xeon).", "HSE06 single point, 4 runs (153 atoms): 339 to 853 s each on 16 vCPUs (AMD EPYC, Intel Xeon)."]}